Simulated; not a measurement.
{"formula": "LaMn3Rh4O12", "space_group": "Im-3", "property": "electric field gradients and quadrupole couplings", "method": {"name": "r²SCAN+U (U = 1.7 eV on Mn)", "program": "dft", "known_error": "In our tests on 74 crystals, none a known magnet or with a U, 83 quadrupole couplings lay typically 10% from the measured ones, but small ones can be far off, and in four salts with nearly degenerate d orbitals Fe's Mössbauer splittings were mostly 1.6 to 3 times too large."}, "notes": ["The gradients are for atoms at rest. Vzz is the tensor's principal value of largest size. A coupling is the size of eQVzz/h, for the isotope's tabulated quadrupole moment Q (Stone, IAEA, INDC(NDS)-0833, 2021).", "The gradients are those of the magnetic state, whose order, uneven filling of the orbitals or slight distortion can give a site a gradient or an asymmetry that the structure's symmetry forbids. Where it makes a site's atoms differ, the largest is given. An NQR line leaves out the hyperfine field of that order, which would split it.", "The remaining notes are on the crystal's structure and ground state.", "In our tests on oxides, the gap in r²SCAN with a U missed measured ones by 0.5 eV on average, and was about as often too wide as too narrow.", "r²SCAN+U can choose the wrong magnetic order, or give one to a crystal that really has none."], "caution": "The crystal's structure or ground state is in some doubt; see the notes after the results.", "values": {"sites": {"La": {"Vzz_1e21_V_per_m2": 0.0}, "Mn": {"Vzz_1e21_V_per_m2": 11.5, "asymmetry": 0.25, "Vzz_axis": "along ⟨100⟩", "isotope": "55Mn", "quadrupole_coupling_size_MHz": 91.4, "highest_NQR_line_MHz": 27.1}, "Rh": {"Vzz_1e21_V_per_m2": -4.1, "asymmetry": 0.0}, "O": {"Vzz_1e21_V_per_m2": -11.0, "asymmetry": 0.61, "isotope": "17O", "quadrupole_coupling_size_MHz": 6.81, "highest_NQR_line_MHz": 1.92}}}, "structure": {"cell": {"a": 7.531}, "sites": [["La", "2a", 0, 0, 0], ["Mn", "6b", 0, 0.5, 0.5], ["Rh", "8c", 0.25, 0.25, 0.25], ["O", "24g", 0, 0.1722, 0.3127]], "relaxed_in": "r²SCAN+U (U = 1.7 eV on Mn)", "starting_structure": "a calculated one from the Open Quantum Materials Database"}, "ground_state": {"method": "r²SCAN+U", "program": "dft", "energy_above_hull_meV_per_atom": 0, "magnetic_order": "antiferromagnetic"}, "notes_on_the_results": {"notes": ["By Löwdin's projections, Mn's d orbitals hold 5.04 electrons, and dxy + dx²−y² − (dxz + dyz)/2 − dz² is −0.19, with z along the axis of Vzz. These counts move charge from anions to cations, so they compare only between sites with like neighbours, and to about 0.03 electron. A positive imbalance makes Vzz more positive, but uneven p orbitals, which aren't counted, often outweigh it.", "The remaining notes are on the crystal's structure and ground state.", "The electrons with a U may settle in several states, and this is the lowest that a search found in this cell."]}, "run_times": {"this_property": ["r²SCAN+U single point with electric field gradients (40 atoms, 108 k-points, spin-polarised): 25 s on 16 vCPUs (AMD EPYC).", "r²SCAN+U single point (40 atoms, 108 k-points, spin-polarised): 34 s on 16 vCPUs (AMD EPYC).", "Together these used 16 vCPU-minutes."]}}